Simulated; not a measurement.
{"material": "amorphous Ta₇₉Si₂₁ oxide", "family": "amorphous high-κ oxides", "design": {"base": "Ta", "second": "Si", "second_percent": 21, "third": null, "third_percent": 0, "fourth": null, "fourth_percent": 0, "nitrogen": 0}, "nominal_atomic_percent": {"O": 70.54, "Si": 6.19, "Ta": 23.27}, "method": "One cell of this glass, which learned potentials quenched from the melt and DFT then relaxed. One cell's values scatter about the glass's. Springs kept the hot anions from pairing. So fast a quench leaves more disorder than a real glass has, and the composition may really crystallise or unmix. VASP then calculated the cells in r²SCAN+rVV10 at one k-point, without spin. A cell counts as relaxed if no force is over 0.15 eV/Å. A learned potential proposes how the ions follow a strain or a field, and directions in which it slides are pinned. That can leave one cell's modulus a fifth too high. The moduli are Voigt's averages, an upper bound. Neighbours are counted within 1.32 times the cation's usual distance to its three nearest anions, and their means are over the cations. The mean bond length averages each kind of bond's median. The formation energy is from the elements' crystals and molecules, whose runs had their own cutoff and k-meshes, with no correction. The electrons' responses are plain r²SCAN's. The spectrum is of independent electrons on a finer mesh, with the empty bands raised by HSE06's shift. Tauc's line is fitted where α is 30,000 to 200,000 per cm, and no gap is given where it ends well below the cells' lowest transitions. The index is at 633 nm, from ε∞ in a finite field, with that spectrum's dispersion.", "check_against_measurements": {"summary": "Against measurements on dense films and bulk glasses of oxides and oxynitrides, this method's mean error, and its root-mean-square error in a change, were: density 1% low and 5% (45 cases); Young's modulus 18% low and 21% (29 cases); index 1% high and 3% (34 cases); dielectric constant κ 3% low and 37% (76 cases); Tauc gap 13% low and 23% (31 cases, and 1 with no value). Over amorphous materials of all sorts, they were 1% high and 2% for 50 bond lengths, and 1% high and 13% for 53 coordination numbers. No formation energy or thermal conductivity was compared.", "properties": {"density": {"bar": "met", "least_change_taken_as_resolved": "12%"}, "Young's modulus": {"bar": "missed, with an error in a change of 21% (23% among films), against a bar of 11% and 64% for predicting no change", "least_change_taken_as_resolved": "26%"}, "refractive index": {"bar": "missed, with an error in a change of 4.1% among films, against a bar of 3.5% and 19% for predicting no change", "least_change_taken_as_resolved": "7%"}, "dielectric constant κ": {"bar": "missed, with an error in a change of 37% (45% among films), against a bar of 15% and 90% for predicting no change", "least_change_taken_as_resolved": "57%"}, "Tauc gap": {"bar": "missed, with an error in a change of 23%, against a bar of 9% and 39% for predicting no change", "least_change_taken_as_resolved": "26%"}, "mean bond length": {"bar": "missed, with an error in a change of 2.7% among films, against a bar of 2% and 22% for predicting no change", "least_change_taken_as_resolved": "4%"}, "mean coordination number": {"bar": "missed, with an error in a change of 13% (15% among films), against a bar of 10% and 69% for predicting no change", "least_change_taken_as_resolved": "17%"}}}, "atoms_in_the_cell": {"O": 72, "Si": 6, "Ta": 24}, "density_g_per_cm3": 6.428, "youngs_modulus_gpa": 85.877, "mean_coordination": 5.167, "mean_bond_length_angstrom": 1.893, "formation_energy_ev_per_atom": -3.003, "static_dielectric_constant": 15.225, "refractive_index": 1.975, "tauc_gap_ev": 4.684, "bulk_modulus_gpa": 53.997, "shear_modulus_gpa": 34.77, "electronic_dielectric_constant": 3.757, "hse06_gap_between_levels_at_gamma_ev": 4.647, "failures": [], "structure_from_the_learned_potential": {"cubic_cell_side_angstrom": 11.385, "positions_angstrom": {"O": [[9.777, 10.661, 4.593], [4.739, 10.136, 6.285], [6.894, 8.272, 6.343], [0.22, 8.8, 3.345], [7.805, 5.641, 5.656], [8.01, 1.164, 3.154], [2.92, 5.506, 3.98], [8.105, 1.962, 0.564], [6.106, 9.846, 8.411], [2.821, 7.686, 2.371], [5.018, 10.654, 3.374], [3.114, 5.163, 9.96], [5.475, 5.48, 4.267], [1.985, 1.119, 1.753], [7.503, 6.095, 0.23], [5.174, 3.605, 9.371], [10.239, 3.787, 6.944], [3.07, 0.532, 4.236], [9.07, 0.803, 6.951], [6.468, 10.877, 10.773], [9.737, 8.092, 5.575], [7.478, 3.471, 8.353], [7.856, 2.706, 5.803], [9.028, 9.288, 0.084], [5.479, 1.148, 1.713], [9.884, 6.463, 10.867], [5.62, 7.067, 1.876], [9.147, 3.972, 10.681], [10.9, 8.607, 9.725], [10.486, 4.605, 3.979], [1.154, 8.044, 5.827], [3.218, 6.233, 7.352], [5.514, 3.808, 6.63], [1.34, 3.658, 1.965], [0.036, 6.406, 2.378], [10.683, 2.226, 1.595], [6.072, 3.632, 0.765], [0.471, 4.86, 9.806], [3.261, 2.991, 11.255], [3.799, 8.474, 10.231], [3.242, 0.724, 7.029], [0.95, 5.065, 5.994], [7.281, 8.734, 3.906], [2.066, 2.963, 8.311], [3.888, 5.025, 1.57], [0.674, 2.359, 11.027], [0.623, 9.559, 0.874], [10.904, 9.928, 7.05], [4.021, 11.076, 9.485], [5.346, 7.29, 8.285], [1.076, 10.796, 5.135], [10.25, 2.025, 4.839], [8.944, 6.661, 3.404], [3.974, 2.557, 3.075], [0.434, 1.152, 7.007], [7.785, 8.124, 8.928], [3.837, 10.59, 1.001], [10.016, 0.333, 0.004], [5.104, 6.174, 10.781], [9.383, 4.89, 1.607], [1.833, 7.379, 8.903], [6.923, 3.514, 3.414], [0.373, 11.08, 9.568], [1.545, 2.685, 4.881], [11.106, 6.555, 7.933], [4.696, 8.121, 4.421], [1.152, 7.09, 0.077], [6.254, 8.514, 11.208], [7.083, 11.156, 5.303], [5.827, 1.482, 7.861], [9.844, 1.913, 9.146], [9.087, 10.641, 9.172]], "Si": [[10.071, 5.666, 2.825], [5.912, 3.113, 8.046], [6.173, 6.976, 0.353], [6.521, 8.311, 7.917], [0.893, 2.222, 1.295], [8.935, 5.343, 0.111]], "Ta": [[8.172, 7.454, 4.948], [1.351, 6.61, 6.98], [2.945, 4.059, 2.824], [1.077, 7.887, 1.792], [11.263, 3.591, 5.312], [4.794, 11.299, 7.782], [7.816, 9.656, 10.121], [9.823, 2.187, 11.209], [6.662, 4.263, 5.14], [11.232, 9.347, 5.088], [1.901, 0.963, 5.732], [3.68, 6.831, 9.146], [8.939, 2.629, 7.554], [1.829, 3.595, 9.91], [10.806, 10.053, 10.922], [5.862, 9.791, 4.752], [6.916, 2.254, 1.969], [4.733, 9.982, 10.895], [8.727, 0.773, 4.847], [3.771, 0.6, 2.505], [4.36, 6.762, 3.279], [4.662, 4.216, 11.118], [10.662, 0.008, 8.065], [0.057, 6.793, 9.844]]}}, "structure_relaxed_by_dft": {"cubic_cell_side_angstrom": 11.352, "positions_angstrom": {"O": [[9.744, 10.619, 4.609], [4.705, 10.064, 6.289], [6.896, 8.26, 6.335], [0.221, 8.782, 3.343], [7.764, 5.623, 5.634], [7.954, 1.124, 3.153], [2.864, 5.521, 3.993], [8.084, 1.996, 0.566], [6.089, 9.796, 8.432], [2.824, 7.692, 2.36], [5.025, 10.633, 3.367], [3.067, 5.131, 9.958], [5.402, 5.404, 4.244], [1.981, 1.118, 1.753], [7.464, 6.077, 0.198], [5.167, 3.63, 9.377], [10.201, 3.817, 6.907], [3.071, 0.537, 4.215], [9.051, 0.791, 6.947], [6.445, 10.874, 10.747], [9.742, 8.04, 5.581], [7.473, 3.5, 8.327], [7.822, 2.664, 5.79], [8.999, 9.243, 0.102], [5.462, 1.128, 1.646], [9.855, 6.456, 10.837], [5.605, 7.018, 1.883], [9.097, 3.966, 10.604], [10.897, 8.597, 9.69], [10.436, 4.573, 3.945], [1.181, 8.032, 5.815], [3.236, 6.171, 7.326], [5.482, 3.779, 6.63], [1.337, 3.665, 1.929], [0.038, 6.38, 2.353], [10.642, 2.211, 1.598], [6.037, 3.642, 0.802], [0.446, 4.831, 9.835], [3.234, 2.928, 11.181], [3.8, 8.457, 10.15], [3.283, 0.789, 6.987], [0.949, 5.05, 5.945], [7.285, 8.733, 3.892], [2.036, 2.997, 8.217], [3.824, 4.957, 1.618], [0.65, 2.339, 10.989], [0.606, 9.555, 0.875], [10.906, 9.914, 7.045], [3.982, 11.072, 9.435], [5.366, 7.217, 8.263], [1.103, 10.769, 5.161], [10.216, 2.01, 4.838], [8.918, 6.649, 3.376], [4.018, 2.538, 3.086], [0.438, 1.196, 6.96], [7.792, 8.087, 8.917], [3.809, 10.534, 0.989], [9.931, 0.343, 11.348], [5.041, 6.161, 10.775], [9.337, 4.861, 1.581], [1.842, 7.342, 8.859], [6.956, 3.51, 3.411], [0.396, 11.083, 9.556], [1.584, 2.722, 4.776], [11.087, 6.51, 7.901], [4.705, 8.075, 4.416], [1.178, 7.09, 0.063], [6.228, 8.495, 11.171], [7.032, 11.136, 5.35], [5.855, 1.479, 7.897], [9.849, 1.915, 9.103], [9.088, 10.597, 9.145]], "Si": [[10.034, 5.644, 2.796], [5.902, 3.118, 8.058], [6.141, 6.959, 0.356], [6.521, 8.268, 7.912], [0.885, 2.216, 1.293], [8.892, 5.329, 0.086]], "Ta": [[8.165, 7.435, 4.934], [1.376, 6.584, 6.948], [2.887, 3.997, 2.923], [1.07, 7.88, 1.783], [11.234, 3.578, 5.281], [4.798, 11.275, 7.751], [7.791, 9.632, 10.1], [9.812, 2.204, 11.159], [6.616, 4.246, 5.126], [11.204, 9.336, 5.092], [1.925, 0.996, 5.696], [3.692, 6.787, 9.125], [8.913, 2.64, 7.513], [1.811, 3.564, 9.854], [10.754, 10.041, 10.885], [5.848, 9.743, 4.751], [6.895, 2.252, 1.961], [4.721, 9.971, 10.834], [8.671, 0.765, 4.853], [3.784, 0.585, 2.476], [4.31, 6.727, 3.263], [4.603, 4.206, 11.14], [10.652, 0.044, 8.048], [0.062, 6.774, 9.81]]}}, "run_times": ["melt and quench on the learned potential PET-MAD-S 1.6, 4 runs (102 atoms): 7,183 to 7,709 s each on 4 vCPUs (AMD EPYC).", "r²SCAN+rVV10 relaxation in VASP, 6 runs (98 to 102 atoms): 390 to 1,342 s each on 16 vCPUs (AMD EPYC, Intel Xeon).", "r²SCAN response to a field in VASP, 4 runs (98 to 102 atoms): 1,341 to 3,204 s each on 16 vCPUs (AMD EPYC, Intel Xeon).", "r²SCAN+rVV10 force constants in VASP, 4 runs (98 to 102 atoms): 645 to 960 s each on 16 vCPUs (AMD EPYC, Intel Xeon).", "r²SCAN+rVV10 elastic constants in VASP, 6 runs (98 to 102 atoms): 778 to 1,539 s each on 16 vCPUs (AMD EPYC, Intel Xeon).", "HSE06 levels in VASP, 4 runs (98 to 102 atoms): 265 to 400 s each on 16 vCPUs (AMD EPYC).", "r²SCAN optical spectrum in VASP, 4 runs (98 to 102 atoms): 637 to 930 s each on 16 vCPUs (AMD EPYC, Intel Xeon).", "melt and quench on the learned potential PET-MAD-S 1.6 (with VASP's single points, to correct its pressure), 2 runs (98 to 102 atoms): 5,608 to 13,471 s each on 4 vCPUs (AMD EPYC).", "r²SCAN response to a field in VASP (again, by damped steps, as the Born charges had missed their sum rule) (98 atoms): 3,726 s on 16 vCPUs (AMD EPYC)."]}